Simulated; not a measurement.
{"formula": "CaCoNi", "space_group": "Imma", "property": "optical response and colour of a metal", "method": {"name": "r²SCAN", "program": "dft", "known_error": "In our tests on 21 metals, its reflectance near 633 nm missed the measured one by 4 percentage points in the median, but by 19 to 28 in copper, TiN and AuAl₂, and in an earlier test by 38 in VN."}, "notes": ["The spectrum is that of independent particles, without local fields or spin–orbit coupling. The free electrons' damping isn't calculated, but taken as 0.1 eV. The transitions between bands are smeared by 0.1 eV, and their lifetimes, which would smooth peaks and dips, are left out.", "A reflectance is a flat surface's at normal incidence, and the colour is that of its mirror reflection in daylight. They and ε are means over polarisations. The film is free-standing and has that mean ε, and the sunlight is AM1.5G. The sphere is far smaller than the wavelength, and a value for a range is a mean over photon energy.", "These are the figures of the magnetic order that is given, and can change much with that order. The plasma energy and colour can be far off if the moments are false.", "The lowest plasmon is taken as the first energy at which ε₁ rises through zero with an ε₂ under 2, or under 5 if that zero is sharp. The strongest peak of energy loss can lie far higher. Over 8 eV ε₁ often grazes zero, so the plasmon can be many eV wide, and another zero could have counted. Its energy hasn't been tested against measurement.", "The remaining notes are on the crystal's structure and ground state.", "r²SCAN puts the magnetic metals Cr, Fe and Co too low in energy beside many of their compounds, so one that has been made can seem unstable, most of all where that element is among its competing phases.", "r²SCAN can give a metal moments that are too large, or that the real one lacks, and can choose the wrong order."], "values": {"unscreened_plasma_energy_of_free_electrons_eV": 3.75, "least_unscreened_plasma_energy_over_polarisations_eV": 3.51, "polarisation_of_plasmon_and_onset": "along b", "lowest_plasmon_eV": 9.44, "interband_onset_eV": null, "reflectance_percent": {"450 nm": 52, "550 nm": 60, "633 nm": 63, "650 nm": 63}, "permittivity_at_633_nm": {"ε1": -7.9, "ε2": 20}, "interband_ε2": {"0.5 eV": 29, "0.75 eV": 39, "1 eV": 43, "1.25 eV": 33, "1.5 eV": 28, "2 eV": 19, "3 eV": 9.8, "5 eV": 6.1}, "plasmonic_quality_−ε1/ε2_at_633_nm": 0.4, "colour_CIELAB": {"L*": 82, "a*": -1, "b*": 7, "C*": 7}, "sunlight_absorbed_by_an_opaque_piece_percent": 40, "daylight_through_a_10_nm_film_percent": 27, "width_of_hyperbolic_range_eV": 0.0, "absorption_of_a_small_sphere_in_water_um2_per_um3": {"400 to 700 nm": 21, "700 to 1350 nm": 4.6}, "mean_interband_ε2_from_800_to_2500_nm": 36}, "structure": {"cell": {"a": 5.259, "b": 4.877, "c": 7.283}, "sites": [["Ca", "4e", 0, 0.25, 0.6276], ["Ni", "4c", 0.25, 0.25, 0.25], ["Co", "4a", 0, 0, 0]], "relaxed_in": "r²SCAN", "starting_structure": "a guess, made by putting other elements into a structure that a learned potential had relaxed, and scaling its cell"}, "ground_state": {"method": "r²SCAN", "program": "dft", "energy_above_hull_meV_per_atom": 106, "magnetic_order": "ferromagnetic"}, "notes_on_the_results": {"notes": ["The free electrons' plasma energy is 3.75 eV (3.5 along a, 4.0 along b and 3.7 along c). The plasmon is given for light polarised along b, where the crystal conducts best. That polarisation's ε₁ first rises through zero at 0.98 eV, but with an ε₂ of 34 that is too damped to count as a plasmon. The lowest zero that is sharp, or has little loss, is the plasmon at 9.44 eV.", "Up to 8 eV, the mean ε₂ of the transitions between bands has a local peak of 43 at 1.0 eV. For light polarised along b, the ε₂ of the transitions between bands is already over 1 at 0.3 eV, the lowest energy that is looked at, so no onset is given. A clear window, in which it stays under 1 just above the plasmon, is looked for only where the plasmon lies under 5 eV.", "At 633 nm, depending on the polarisation, it reflects 63% along a, 58% along b and 67% along c, a contrast of 9 points.", "The absorption of a small sphere of it in water has no strong, clear peak between 0.5 and 5 eV, but rises to 86 μm² per μm³ by 5 eV. The sphere's plasmon needs ε₁ near −3.5 and a small ε₂.", "From 0.50 eV to 0.97 eV, ε₁ is negative for one polarisation and positive for another, and that is the widest of several such stretches. But to count as hyperbolic it has to be larger in size than ε₂ in both, and no such range is 0.05 eV wide. Within that stretch it comes nearest at 0.60 eV, where ε is 14 + 37i along a, −16 + 43i along b and 6.3 + 40i along c."]}, "run_times": {"this_property": ["r²SCAN single point with independent-particle optics (6 atoms, 10×10×10 k-mesh, 107 bands, k·p interpolation between the k-points, spin-polarised): 3.7 min on 4 vCPUs (AMD EPYC)."]}}